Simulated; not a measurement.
{"formula": "La2CoInO6", "space_group": "P2_1/c", "property": "Bader charges", "method": {"name": "r²SCAN+U (U = 2.3 eV on Co), with Bader's analysis of the density", "program": "our DFT code", "known_error": "In our tests on over 100 crystals, our DFT code's and VASP's mean charges of an element differed by 0.01 e in the median, and by about 0.3 e at most, in perchlorates, where our DFT code's match a calculation with all the electrons."}, "notes": ["A Bader charge is not an oxidation state: in a salt it's usually smaller, and in an alloy it also counts how the atoms share the space.", "Our own script averages the atoms' charges, and gives any maximum of the density on a bond between two like atoms of a non-metal or metalloid to those atoms.", "The remaining notes are on the crystal's structure and ground state.", "In a compound of low-spin Fe, Co or Ni without moments, the gap in r²SCAN+U can be too wide as well as too narrow."], "structure": {"cell": {"a": 5.593, "b": 5.638, "c": 9.658, "beta": 124.84}, "sites": [["La", "4e", 0.2393, 0.0384, 0.7491], ["Co", "2a", 0, 0, 0], ["In", "2d", 0.5, 0, 0.5], ["O", "4e", 0.1507, 0.224, 0.4527], ["O", "4e", 0.2298, 0.7007, 0.4551], ["O", "4e", 0.3217, 0.0206, 0.2365]], "relaxed_in": "r²SCAN+U (U = 2.3 eV on Co)", "starting_structure": "a calculated one from the Alexandria database"}, "values": {"mean_charges_e": {"La": 2.15, "Co": 1.52, "In": 1.93, "O": -1.29}, "mean_basin_volumes_Å3": {"La": 17.6, "Co": 7.3, "In": 10.7, "O": 12.0}}, "ground_state": {"method": "r²SCAN+U", "program": "our DFT code", "energy_above_hull_meV_per_atom": 28, "magnetic_order": "none"}, "run_times": {"this_property": ["Our DFT code, r²SCAN+U single point with Bader charges (20 atoms, 150 k-points): 29 s on 16 vCPUs (Intel Xeon)."]}}